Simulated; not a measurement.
{"formula": "LaNiZnSn2", "space_group": "P4/nmm", "property": "electron–phonon coupling and superconductivity", "method": {"name": "Harmonic phonons and their coupling to the electrons by linear response in r²SCAN, without spin–orbit coupling, and then the isotropic Eliashberg equations, with an assumed μ* of 0.13, the conventional value (arXiv:cond-mat/9604124), which we take at the phonons' root mean square energy", "program": "dft", "known_error": "In our tests on 39 superconductors it gave 0.3 to 5.5 times the measured transition temperature, and typically 1.3 times, on 20 its λ was typically 1.5 times the value inferred from experiment, and a few metals that hardly superconduct, or don't, got transitions of up to 12 K."}, "notes": ["The mesh of phonons stands for a supercell 13 Å wide. The electrons' smearing of 0.4 eV, with which the phonons were calculated, can hide a weak charge-density wave. For the sums over the Fermi surface, the phonons and their coupling were interpolated onto a much denser mesh.", "A transition temperature of zero means that none was found down to 0.1 K."], "caution": "Some of these results are doubtful; see the notes after them.", "structure": {"origin_choice": 2, "cell": {"a": 4.503, "c": 10.64}, "sites": [["La", "2c", 0.25, 0.25, 0.2581], ["Ni", "2c", 0.25, 0.25, 0.6169], ["Zn", "2a", 0.75, 0.25, 0], ["Sn", "2b", 0.75, 0.25, 0.5], ["Sn", "2c", 0.25, 0.25, 0.8519]], "relaxed_in": "r²SCAN", "starting_structure": "a guess, made by putting other elements into another crystal's structure, and relaxing or resizing it with learned potentials"}, "values": {"electron_phonon_coupling_lambda": 0.33, "lambda_by_the_element_that_moves": {"La": 0.08, "Ni": 0.04, "Zn": 0.07, "Sn": 0.14}, "three_lowest_branches_share_of_lambda_percent": 27, "most_strongly_coupled_share_of_the_zone_that_gives_half_of_lambda_percent": 31, "superconducting_temperature_K": 0.0, "superconducting_temperature_at_other_mu_star_K": {"0.10": 0, "0.16": 0}, "superconducting_temperature_anisotropic_K": 0.0, "sommerfeld_coefficient_with_phonon_enhancement_mJ_per_K2_per_mol_of_formula_units": 5.7, "states_of_both_spins_at_fermi_level_per_eV_per_atom": 0.36, "plasma_energy_eV": 4.1, "root_mean_square_fermi_speed_1e6_m_per_s": 0.62, "coupling_weighted_logarithmic_mean_phonon_energy_meV": 9.1, "coupling_weighted_root_mean_square_phonon_energy_meV": 13, "lambda_times_mean_square_phonon_energy_meV2": 57, "phonon_energy_below_which_half_of_lambda_lies_meV": 11, "highest_phonon_energy_meV": 30}, "ground_state": {"method": "r²SCAN", "program": "dft", "energy_above_hull_meV_per_atom": 1, "magnetic_order": "none"}, "notes_on_the_results": {"notes": ["With an eighth of the points on the mesh for the Fermi surface, λ comes out 5% higher. The full mesh's density of states is within 3% of the converged one. The phonons' own mesh wasn't refined. At q = (0, 0, 0.5), q = (0.5, 0, 0.5) and q = (0.5, 0.5, 0.5) in the reciprocal axes of the cell that is given, where a distortion would double the primitive cell, the phonons are merely interpolated, so an instability there could be missed."]}, "run_times": {"this_property": ["r²SCAN single point, 2 runs (10 atoms): 10 s (75 k-points) and 10 s (384 k-points) on 4 vCPUs.", "r²SCAN relaxation (10 atoms, 192 k-points, 5 steps): 10 s on 16 vCPUs (Intel Xeon).", "r²SCAN DFPT electron–phonon coupling with its ground state, Boltzmann resistivity and Eliashberg equations (10 atoms, 216 k-points, 8-point q-mesh, 4,096-point fine k- and q-mesh): 43 min on 60 vCPUs (Intel Xeon).", "Together these used 43 vCPU-hours."]}}